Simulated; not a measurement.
{"formula": "Ca2Hf3O8", "space_group": "C2/m", "property": "refractive index and optical absorption", "method": {"name": "r²SCAN by independent particles, moved to HSE06's gap, without excitons, local fields, phonons or spin–orbit coupling", "program": "dft", "known_error": "In our tests on 54 crystals with direct gaps over 1.2 eV, it missed the refractive index measured below the gap by 3% on average, while Abbe numbers were about a quarter too high, and absorption near the edge was often only half the measured."}, "notes": ["Coordinates of k are in the reciprocal axes of the conventional cell.", "The remaining notes are on the crystal's structure and ground state.", "The gap in r²SCAN is typically 20 to 30% too narrow, by our tests."], "caution": "The crystal's structure or ground state is in some doubt; see the notes after the results.", "structure": {"cell": {"a": 11.298, "b": 6.449, "c": 5.379, "beta": 110.98}, "sites": [["Ca", "4i", 0.2796, 0, 0.8479], ["Hf", "2a", 0, 0, 0], ["Hf", "4h", 0, 0.2639, 0.5], ["O", "4i", 0.1012, 0, 0.4127], ["O", "4i", 0.396, 0, 0.5654], ["O", "8j", 0.1099, 0.2192, 0.8969]], "relaxed_in": "r²SCAN", "starting_structure": "a calculated one, made by putting other elements into a structure from the Materials Project or the Crystallography Open Database and relaxing it with the learned potential PET-OMat"}, "values": {"refractive_index_at_long_wavelengths": 1.88, "electronic_permittivity": 3.54, "refractive_index_at_589_nm": 1.91, "refractive_index_at_589_nm_by_polarisation": {"nearly perpendicular to the bc plane": 1.85, "at 5° from c": 1.93, "along b": 1.94}, "birefringence_at_long_wavelengths": 0.082, "birefringence_at_589_nm": 0.087, "abbe_number": 47, "onset_of_direct_absorption_at_1_per_μm_eV": 6.29, "onset_above_band_gap_eV": 0.46, "onset_of_direct_absorption_at_10_per_μm_eV": 6.41, "direct_absorption_at_589_nm_per_μm": 0, "efficiency_of_an_ideal_solar_cell_0.5_μm_thick_by_direct_absorption_percent": 0.0}, "ground_state": {"method": "r²SCAN", "program": "dft", "energy_above_hull_meV_per_atom": 62, "magnetic_order": "none"}, "notes_on_the_results": {"notes": ["Every transition is moved up by 1.10 eV, which makes the least direct gap 5.97 eV, as in HSE06. The band gap in HSE06 is 5.82 eV, and without phonons nothing is absorbed between the two.", "The transition across r²SCAN's least direct gap, at a point near k = (0.22, 0.02, −0.49), is weak: its Kane energy 2|p|²/m is 0.03 eV, as a mean over polarisations. The first transition at that point whose mean Kane energy is 1 eV or more lies 0.46 eV higher.", "Direct absorption that is under 1 per μm, but can still matter in a thick piece, begins at the least direct gap of 5.97 eV.", "The polarisations' onsets lie close together: their spread, from where one reaches 1 per μm to where all do, is 0.05 eV.", "Up to 13 eV, the mean ε₂, smoothed, has a peak of 4.8 at 8.9 eV.", "The onsets share the error of HSE06's gap. In our tests on crystals other than halides to which it gave 4 to 6 eV, HSE06 missed 14 measured band gaps by 0.4 eV on average, nearly always too narrow, and 28 edges of absorption by as much, either way.", "The remaining notes are on the crystal's structure and ground state.", "Learned potentials relaxed some other structures of this formula and put them higher, and DFT didn't calculate them, so one may still be lower."]}, "run_times": {"this_property": ["HSE06 single point with band energies (13 atoms, 30 k-points, bands at 8 k-points): 20 s on 16 vCPUs (AMD EPYC).", "r²SCAN single point with independent-particle optics, 2 runs (13 atoms, 100 k-points): 20 s (1 k-point for the optics, 51 empty bands) and 4.9 min (65 empty bands) on 4 vCPUs (AMD EPYC).", "Together these used 26 vCPU-minutes."]}}